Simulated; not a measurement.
{"title": "H* + H* → H₂(g), at the two atoms of the upper terrace's last dimer (Ge–H and Ge–H) on Si(001)-2×1 with rebonded SB steps", "sort": "recombinative desorption", "process": "epitaxy on Si from the vapour, or its doping, pretreatment or contamination", "equation": "H* + H* → H₂(g)", "surface": "Si(001)-2×1 with rebonded SB steps: a strip of the top layer, three dimers long, that repeats every eight surface spacings. The steps cross its dimer rows, and the lower terrace's first atoms are bonded to their edges. It is clean but for the reacting site. The site is the two atoms of the upper terrace's last dimer (Ge and Ge), which each bear H. In the equation, * marks a group on the surface.", "series": [{"series": "recombinative desorption, as the site changes (reaction: H* + H* → H₂(g); crystal: Si; face: (001)-2×1 with rebonded SB steps; cover of the other sites: none; site's atoms: Ge and Ge)", "what_changes": "the site", "here": "at the two atoms of the upper terrace's last dimer (Ge–H and Ge–H)"}, {"series": "recombinative desorption, as the site's atoms change (reaction: H* + H* → H₂(g); crystal: Si; face: (001)-2×1 with rebonded SB steps; cover of the other sites: none; site: the two atoms of the upper terrace's last dimer)", "what_changes": "the site's atoms", "here": "at the two atoms of the upper terrace's last dimer (Ge–H and Ge–H)"}, {"series": "recombinative desorption, as the reaction changes (crystal: Si; face: (001)-2×1 with rebonded SB steps; cover of the other sites: none; site: the two atoms of the upper terrace's last dimer; site's atoms: Ge and Ge)", "what_changes": "the reaction", "here": "H* + H* → H₂(g), at the two atoms of the upper terrace's last dimer (Ge–H and Ge–H)"}, {"series": "recombinative desorption, as the cover of the other sites changes (reaction: H* + H* → H₂(g); crystal: Si; face: (001)-2×1 with rebonded SB steps; at the two atoms of the upper terrace's last dimer (Ge–H and Ge–H))", "what_changes": "the cover of the other sites", "here": "none"}], "method": {"slab": "The slab has 7 atomic layers, and was built at the bulk's r²SCAN+rVV10 lattice constants. Its lowest two layers are held, as is the underside's ending of H. The top's reconstruction and cover were chosen, and weren't tested against others. For this record DFT relaxed all but the 128 held atoms of the slab's 270 (Ge₂Si₂₀₂H₆₆), in a periodic cell of 15.37 by 30.75 Å at 90° (4.73 nm²) that is 25 Å high.", "dft": "Plane-wave PAW DFT in our DFT code, with a cutoff of 510 eV (around which the plane waves fade out), the single k-point (0.25, 0.25), Gaussian smearing of 0.02 eV and a dipole correction. Each gas is one molecule in a box, at the same cutoff. Structures were converged on r²SCAN+rVV10's own forces, to 0.03 eV/Å unless a doubt says otherwise, by our optimiser, in which a learned potential only chooses the next point. Each energy is then a single point with a search for lower electronic states, magnetic ones included. The values in HSE06-D3(BJ), rev-vdW-DF2 and RPBE are such single points on r²SCAN+rVV10's structures, and not those methods' own minima or saddles. RPBE has no dispersion term, so can put a state that dispersion binds, as it does a large adsorbed molecule, far too high.", "search": "Paths were searched with the potential PET-MAD (PET-MAD-S 1.6, learned from r²SCAN without spin), with D3(BJ) added. From 3 choices of reacting atoms it relaxed 192 poses with the bonds half made, tried to climb from 5 of them to saddles, and drove the bonds from 20 other starts, and found 25 paths, repeats included. 3 of the lowest paths were then tried in DFT. The record gives one that runs downhill from the gas if there is one, and otherwise the lowest, preferring those without side reactions. Each saddle has a negative curvature in DFT, and was followed down on both sides. A lower path, or another reaction altogether, may exist.", "zero_point_terms": "They are harmonic, from the vibrations of 8 atoms at and around the reacting bonds, with all the others held. Each is for r²SCAN+rVV10's own states, and needn't suit a method whose value is between others.", "warnings": "The optimiser's points go through the program's interface for dynamics, which can warn of a trajectory's energy whenever the search jumps to an unrelated structure. A real change of electronic state at a given structure shows against its single point, and is then listed as a doubt."}, "known_errors": ["This sort of step missed our check against measurements. Against 6 measured barriers to the desorption of H₂ from Si, Ge and diamond, and of HCl and HBr from Ge, with zero-point terms added and the lowest of our mechanisms for each, r²SCAN+rVV10 was off by 0.33 eV on average (15% of their mean size), and too high in 4. On the same structures the error was 0.34 eV (15%) in HSE06-D3(BJ), 0.43 eV (19%) in rev-vdW-DF2, 0.49 eV (21%) in RPBE. Of 8 differences over 0.3 eV between those cases, r²SCAN+rVV10 had the right sign in 8, and was off by 0.63 eV (39%) on average. Most of the references rest on desorption peaks with an assumed prefactor, and are uncertain by about 15%. The largest misses, on diamond, are each for one mechanism. ", "In 94 random steps of this kind, a second search with two to four times the tries found a path more than 0.1 eV lower, or one with no barrier, in 6, where barriers averaged 1.0 eV. Six slower ones hadn't ended, and neither search can find a mechanism that wasn't among its routes.", "On our structures, mostly of non-metals, VASP's single points repeated 133 of r²SCAN+rVV10's barriers to 0.008 eV on average (1% of their mean size), and 159 reaction energies to 0.012 eV (1%). A finer k-mesh moved such values by under 0.01 eV on average (under 1%), and by 0.17 eV at most.", "Energies are electronic ones, extrapolated to no smearing, with no zero-point, thermal or entropy terms and no spin–orbit coupling. They hold for this slab and coverage, and the slab's size wasn't varied for this case."], "doubts": ["Some of these results are doubtful; see the notes after them."], "reacting_bonds": {"site_and_mechanism": "the two groups join and leave", "bonds_to_form": ["H269–H270"], "bonds_to_break": ["Ge3–H269", "Ge4–H270"], "pairs_that_the_search_drew_together": ["Ge3–H270"]}, "outcome": "One saddle was found on the path.", "values": [{"quantity": "barrier", "definition": "The energy of the saddle less that of the surface before the step.", "eV": {"r²SCAN+rVV10": 1.91, "HSE06-D3(BJ)": 1.96, "rev-vdW-DF2": 1.63, "RPBE": 1.66}, "agreement": "The slab's 3 methods with dispersion span 0.33 eV, or 17% of r²SCAN+rVV10's value.", "zero_point_term_to_add_eV": {"r²SCAN+rVV10": -0.13}}, {"quantity": "reverse barrier", "definition": "The energy of the saddle less that of the path's end.", "eV": {"r²SCAN+rVV10": 0.69, "HSE06-D3(BJ)": 0.78, "rev-vdW-DF2": 0.79, "RPBE": 0.89}, "agreement": "The slab's 3 methods with dispersion span 0.10 eV, or 14% of r²SCAN+rVV10's value.", "zero_point_term_to_add_eV": {"r²SCAN+rVV10": -0.04}}, {"quantity": "reaction energy", "definition": "The energy of the products apart less that of the surface before the step. It's negative where the step releases energy. The surface after is the lowest of 3 relaxed forms.", "eV": {"r²SCAN+rVV10": 1.27, "HSE06-D3(BJ)": 1.26, "rev-vdW-DF2": 0.89, "RPBE": 0.76}, "agreement": "The slab's 3 methods with dispersion agree on the sign, and span 0.38 eV, or 30% of r²SCAN+rVV10's value. RPBE, without dispersion, has the same sign as r²SCAN+rVV10.", "zero_point_term_to_add_eV": {"r²SCAN+rVV10": -0.14}}, {"quantity": "reaction energy before anything leaves", "definition": "The energy of the path's end less that of the surface before the step.", "eV": {"r²SCAN+rVV10": 1.22, "HSE06-D3(BJ)": 1.17, "rev-vdW-DF2": 0.84, "RPBE": 0.77}, "agreement": "The slab's 3 methods with dispersion agree on the sign, and span 0.38 eV, or 31% of r²SCAN+rVV10's value. RPBE, without dispersion, has the same sign as r²SCAN+rVV10.", "zero_point_term_to_add_eV": {"r²SCAN+rVV10": -0.09}}, {"quantity": "desorption energy of what leaves", "definition": "The energy of the products apart less that of the path's end. It includes the surface's relaxation afterwards, and no barrier to it was searched for.", "eV": {"r²SCAN+rVV10": 0.05, "HSE06-D3(BJ)": 0.09, "rev-vdW-DF2": 0.06, "RPBE": -0.01}, "agreement": "The slab's 3 methods with dispersion agree on the sign, and span 0.04 eV.", "zero_point_term_to_add_eV": {"r²SCAN+rVV10": -0.05}}], "rate_constants": {"about": "log₁₀ of rates in s⁻¹ over one saddle at one site, by harmonic transition-state theory. Each takes its method's energies, and r²SCAN+rVV10's quantum vibrations of the atoms that the zero-point terms cover, with those under 50 cm⁻¹ raised to that. The spread is that of the methods with dispersion. It isn't the whole error, since tunnelling, other paths, anharmonic motion and the other atoms' entropy are left out. None is given where a barrier is too low for the theory, or from a molecule that the method binds by under 3kT. They haven't been checked against measurements, and aren't rates of growth or etching.", "tables": [{"of": "From the surface before the step over the saddle.", "rates": [{"celsius": 400, "log10_per_second": {"r²SCAN+rVV10": 0.2, "HSE06-D3(BJ)": -0.1, "rev-vdW-DF2": 2.4, "RPBE": 2.1}, "spread_in_decades": 2.5}, {"celsius": 600, "log10_per_second": {"r²SCAN+rVV10": 3.4, "HSE06-D3(BJ)": 3.1, "rev-vdW-DF2": 5.0, "RPBE": 4.9}, "spread_in_decades": 1.9}, {"celsius": 800, "log10_per_second": {"r²SCAN+rVV10": 5.4, "HSE06-D3(BJ)": 5.2, "rev-vdW-DF2": 6.7, "RPBE": 6.6}, "spread_in_decades": 1.5}, {"celsius": 1000, "log10_per_second": {"r²SCAN+rVV10": 6.8, "HSE06-D3(BJ)": 6.6, "rev-vdW-DF2": 7.9, "RPBE": 7.8}, "spread_in_decades": 1.3}]}]}, "notes": ["HSE06-D3(BJ)'s values are less sure, since the program warned of the surface before the step, the saddle, the path's end and the surface after the step (dispersion reference change)."], "states": {"about": "All of these are r²SCAN+rVV10's, unless a key names another method. An atom's number is its place in the cell, and a bonded neighbour is any atom within about 1.3 times the sum of the covalent radii, which at a saddle can be a mere contact. Energies count from the surface before the step, with any arriving gas far away. An imaginary wavenumber is from DFT's curvature along a direction that the optimiser's model gave, so its size is a lower limit. Stiff vibrations are the harmonic ones above 1300 cm⁻¹, of the atoms around the reacting bonds alone. Bader's charges are left out where their basins were doubtful, and on a slab with covalent bonds between like atoms, where their signs can mislead. Löwdin's are on another scale, and are too positive by the electrons that their orbitals miss, as their mean shows. Atoms' moments are Hirshfeld's. A slab's gap and edges are those of the whole thin slab at its k-points, surface states and underside included, so they aren't the material's own. Those points omit Γ, so they can overstate even the slab's gap, and serve only to compare states. Where a molecule has no bound empty level, its LUMO is a state of its box. The dipole is the whole cell's, and is positive where its positive end is on top.", "in_order": [{"state": "the surface before the step", "is": "a minimum", "energy_eV": 0.0, "lengths_Å": {"H269–H270": 3.54, "Ge3–H269": 1.54, "Ge4–H270": 1.54, "Ge3–H270": 3.33}, "stiff_vibrations_per_cm": [2053, 2060], "bonded_neighbours_Å": {"Ge3": "H269 1.54, Si27 2.47, Si31 2.50, Ge4 2.50", "Ge4": "H270 1.54, Si28 2.46, Si32 2.48, Ge3 2.50", "H269": "Ge3 1.54", "H270": "Ge4 1.54"}, "loewdin_charges_e": {"Ge3": 0.07, "Ge4": 0.07, "H269": -0.01, "H270": -0.01, "mean of all atoms": 0.04}, "gap_eV": {"r²SCAN+rVV10": 0.4, "HSE06-D3(BJ)": 0.67}, "band_edges_from_the_vacuum_eV": {"r²SCAN+rVV10": {"highest_filled": -5.02, "lowest_empty": -4.63}, "HSE06-D3(BJ)": {"highest_filled": -5.12, "lowest_empty": -4.45}}, "dipole_e_Å": -0.29}, {"state": "the path's start", "is": "a minimum", "energy_eV": 0.0, "lengths_Å": {"H269–H270": 3.54, "Ge3–H269": 1.54, "Ge4–H270": 1.54, "Ge3–H270": 3.32}}, {"state": "the saddle", "is": "a saddle", "energy_eV": 1.91, "lengths_Å": {"H269–H270": 0.96, "Ge3–H269": 1.93, "Ge4–H270": 1.82, "Ge3–H270": 2.64}, "angles_deg": {"Ge3–H269–H270": 129, "Ge4–H270–H269": 101}, "imaginary_wavenumber_per_cm": 922, "stiff_vibrations_per_cm": [1625], "bonded_neighbours_Å": {"Ge3": "H269 1.93, Si27 2.53, Si31 2.54, Ge4 2.56", "Ge4": "H270 1.82, Si28 2.48, Si32 2.52, Ge3 2.56", "H269": "H270 0.96, Ge3 1.93", "H270": "H269 0.96, Ge4 1.82"}, "loewdin_charges_e": {"Ge3": -0.09, "Ge4": 0.1, "H269": 0.08, "H270": 0.02, "mean of all atoms": 0.04}, "gap_eV": {"r²SCAN+rVV10": 0.4, "HSE06-D3(BJ)": 0.68}, "dipole_e_Å": -0.3}, {"state": "the path's end", "is": "a minimum", "energy_eV": 1.22, "lengths_Å": {"H269–H270": 0.74, "Ge3–H269": 3.97, "Ge4–H270": 3.08, "Ge3–H270": 4.43}, "stiff_vibrations_per_cm": [4375], "bonded_neighbours_Å": {"Ge3": "Ge4 2.54, Si27 2.56, Si31 2.58", "Ge4": "Si28 2.42, Si32 2.52, Si59 2.97, Ge3 2.54", "H269": "H270 0.74", "H270": "H269 0.74"}, "loewdin_charges_e": {"Ge3": -0.11, "Ge4": 0.16, "H269": 0.04, "H270": 0.04, "mean of all atoms": 0.04}, "moments_muB": {"cell": 0.0, "Si8": -0.19, "Si7": 0.15}, "gap_eV": {"r²SCAN+rVV10": 0.37, "HSE06-D3(BJ)": 0.65}, "dipole_e_Å": -0.32}, {"state": "the surface after the step", "is": "a minimum", "bonded_neighbours_Å": {"Ge3": "Ge4 2.53, Si27 2.56, Si31 2.57", "Ge4": "Si28 2.42, Si32 2.52, Si59 2.96, Ge3 2.53"}, "loewdin_charges_e": {"Ge3": -0.1, "Ge4": 0.15, "mean of all atoms": 0.04}, "moments_muB": {"cell": 0.0, "Si8": -0.2, "Si7": 0.16}, "gap_eV": {"r²SCAN+rVV10": 0.37, "HSE06-D3(BJ)": 0.64}, "band_edges_from_the_vacuum_eV": {"r²SCAN+rVV10": {"highest_filled": -5.04, "lowest_empty": -4.67}, "HSE06-D3(BJ)": {"highest_filled": -5.14, "lowest_empty": -4.5}}, "dipole_e_Å": -0.35}, {"state": "the leaving gas", "is": "a molecule of H₂", "lengths_Å": {"H269–H270": 0.74}, "stiff_vibrations_per_cm": [4428], "bonded_neighbours_Å": {"H269": "H270 0.74", "H270": "H269 0.74"}, "loewdin_charges_e": {"H269": 0.04, "H270": 0.04, "mean of all atoms": 0.04}, "homo_lumo_gap_eV": {"r²SCAN+rVV10": 10.91, "HSE06-D3(BJ)": 11.49}}]}, "structures": {"about": "Positions in Å of the reacting groups and the atoms that hold them, with the vacuum along +z. The slab is periodic in its plane, so two bonded atoms may be printed a cell apart. The minima and saddles are r²SCAN+rVV10's.", "the path's start": "Ge3 8.37 15.02 14.98; Ge4 10.87 14.97 14.96; Si27 7.74 13.12 13.53; Si28 11.45 13.02 13.58; Si31 7.78 17.15 13.82; Si32 11.43 17.11 13.83; Si59 9.63 13.38 12.16; H269 7.83 15.00 16.42; H270 11.37 15.01 16.42", "the saddle": "Ge3 8.28 14.99 15.11; Ge4 10.81 14.96 14.77; Si27 7.70 13.08 13.56; Si28 11.49 12.90 13.56; Si31 7.75 17.13 13.85; Si32 11.46 17.20 13.82; Si59 9.61 13.40 12.23; H269 9.52 15.05 16.58; H270 10.48 15.05 16.57", "the path's end": "Ge3 8.21 14.98 15.33; Ge4 10.62 14.96 14.56; Si27 7.71 13.14 13.61; Si28 11.51 12.93 13.60; Si31 7.77 17.04 13.85; Si32 11.42 17.22 13.78; Si59 9.59 13.42 12.24; H269 11.54 15.45 17.43; H270 12.22 15.39 17.15"}, "notes_on_the_results": {"doubts": ["Each slab's structure was made without spin, and wasn't made again where a single point found a lower state, to keep the steps buckled. ", "The single point of the path's end has a force of 0.12 eV/Å, where the run that made its structure had 0.01. That run had no spin, and the single point has moments.", "The single point of the surface after the step has a force of 0.13 eV/Å, where the run that made its structure had 0.02. That run had no spin, and the single point has moments."]}, "run_times": ["relaxations with the learned potential PET-MAD and D3(BJ) (270 atoms): 97 s on 8 vCPUs (Intel Xeon).", "r²SCAN+rVV10 relaxation in our DFT code, with the learned potential PET-MAD choosing the steps, 6 runs (268 to 270 atoms): 343 to 724 s each on 16 vCPUs (AMD EPYC, Intel Xeon).", "a run of our DFT code that needed more memory, 12 runs (268 to 270 atoms): 187 to 1,136 s each on 16 vCPUs (AMD EPYC, AMD EPYC 9R45, Intel Xeon).", "r²SCAN+rVV10 single point in our DFT code, with a search for lower electronic states, 10 runs (268 to 270 atoms): 629 to 4,250 s each on 32 vCPUs (AMD EPYC, Intel Xeon).", "search for the step's paths with the learned potential PET-MAD and D3(BJ) (270 atoms): 3,023 s on 16 vCPUs (AMD EPYC).", "r²SCAN+rVV10 search for saddles and their ends in our DFT code, with the learned potential PET-MAD choosing the steps (270 atoms): 2,922 s on 16 vCPUs (AMD EPYC).", "r²SCAN+rVV10 relaxation of a molecule in our DFT code, with the learned potential PET-MAD choosing the steps (2 atoms): 23 s on 8 vCPUs (Intel Xeon).", "r²SCAN+rVV10 single point of a molecule in our DFT code, with a search for lower electronic states (2 atoms): 35 s on 8 vCPUs (Intel Xeon).", "rev-vdW-DF2 single point of a molecule in our DFT code, with a search for lower electronic states (2 atoms): 15 s on 8 vCPUs (Intel Xeon).", "RPBE single point of a molecule in our DFT code, with a search for lower electronic states (2 atoms): 9 s on 8 vCPUs (Intel Xeon).", "HSE06-D3(BJ) single point of a molecule in our DFT code, with a search for lower electronic states (2 atoms): 13 s on 8 vCPUs (Intel Xeon).", "rev-vdW-DF2 single point in our DFT code, with a search for lower electronic states (270 atoms): 310 s on 32 vCPUs (AMD EPYC).", "RPBE single point in our DFT code, with a search for lower electronic states (270 atoms): 459 s on 16 vCPUs (AMD EPYC).", "HSE06-D3(BJ) single point in our DFT code, with a search for lower electronic states (270 atoms): 72 s on one H100.", "rev-vdW-DF2 single points on 3 structures in our DFT code, with a search for lower electronic states (270 atoms): 2,362 s on 32 vCPUs (Intel Xeon).", "RPBE single points on 3 structures in our DFT code, with a search for lower electronic states (270 atoms): 3,371 s on 16 vCPUs (Intel Xeon).", "HSE06-D3(BJ) single points on 3 structures in our DFT code, with a search for lower electronic states (270 atoms): 244 s on one H100.", "r²SCAN+rVV10 force constants by finite differences in our DFT code, 4 runs (268 to 270 atoms): 1,523 to 5,354 s each on 16 vCPUs (AMD EPYC, Intel Xeon).", "r²SCAN+rVV10 force constants by finite differences in our DFT code (2 atoms): 29 s on 8 vCPUs (Intel Xeon)."]}